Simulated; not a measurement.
{"property": "adsorption energy", "adsorbate": "SiMe3Cl", "adsorbate_name": "chlorotrimethylsilane", "adsorbate_formula": "C3H9ClSi", "surface": "bare amorphous InGaZnO₄", "series": ["Adsorption of trimethylsilyl compounds, Me3SiX, on bare amorphous InGaZnO₄, changing the group X", "Adsorption of the methylchlorosilanes on bare amorphous InGaZnO₄, changing the number of Cl"], "definition": "The energy of the slab with one adsorbate, less those of the relaxed clean slab and the free adsorbate, so that a negative one means binding. It has no zero-point, thermal or spin–orbit term.", "method": "Plane-wave PAW DFT, with a dipole correction and Gaussian smearing of 0.01 eV, extrapolated to none. r²SCAN+rVV10 relaxed the slabs at a cutoff of 570 eV with the Γ point. rev-vdW-DF2, RPBE-D3, HSE06-D3 and ωB97M-V are self-consistent single points on those structures, at 510 eV (570 for ωB97M-V). D3 is the dftd3 library's, with zero damping for RPBE and Becke–Johnson damping for HSE06. The free adsorbate is in a box, at Γ, relaxed from a conformer that the learned potential OrbMol chose. The DFT code's cutoffs are the middle of a smooth edge, and its single points have its search for lower electronic states. The slab's runs have no spin, and that with the adsorbate was tested for a magnetic state.", "slab": "The slab was cut from a glass that the learned potential PET-MAD-S 1.6 quenched from the melt, and that r²SCAN+rVV10 relaxed to zero stress. Its lower part is held, and carries three split water molecules. That potential placed the water, and annealed the slab, and r²SCAN+rVV10 then chose among several forms. Its cell has 51 O, 12 Zn, 12 In, 12 Ga and 6 H, and one adsorbate on one side, which is 0.86 per nm².", "search": "The learned potential PET-MAD with D3 and another learned potential proposed poses from 240 starts and 48 further moves. DFT took a few steps in 13 trials, and went on to relax 7. The search was for the whole molecule, and didn't look for its reactions, whose products may lie much lower. Starts were put in contact, so a barrier may lie between the gas and a structure here.", "known_errors": "Against 25 measured energies of small molecules on bare MgO, TiO₂ and ZnO, r²SCAN+rVV10 passed our check. It missed them by 0.12 eV on average (20% of their mean), always binding too strongly, and changes between like cases by 0.08 eV (23%). The other methods' errors in the energies were 9% in rev-vdW-DF2, 17% in RPBE-D3, 24% in HSE06-D3 and 19% in ωB97M-V. None of those adsorbates had Cl or Si, so this case counts as unchecked. In 76 adsorptions of molecules on silicon and, less often, its oxide and nitride, mostly weak ones, the mean differences from our values corrected to CCSD(T) were 8% (0.05 eV) for r²SCAN+rVV10, 10% for rev-vdW-DF2, 12% for ωB97M-V, 15% for RPBE-D3 and 17% for HSE06-D3. In 70 random cases, two searches that were at least as thorough as this one differed by over 0.05 eV in five (by up to 1.2 eV, or about 50%), and in a sixth only one of them found a minimum with the molecule whole. So a lower structure is missed in a few per cent or more. In 25 cases, 1.3 to 2 times the area moved the energy by 0.02 eV on average (1%), and 0.19 at most. In 27 cases on nine crystalline faces, a slab half as thick again moved it by 0.01 eV on average (1%) and 0.08 at most, but on rutile TiO₂(110) the thickness moved it by up to 0.3 eV (12%). ", "notes": ["This is one patch of 1.2 nm² of one glass, whose sites differ from each other and from other patches'."], "adsorption_energy_eV": {"r²SCAN+rVV10": -1.19, "rev-vdW-DF2": -1.01, "RPBE-D3": -1.03, "HSE06-D3": -1.26, "ωB97M-V": -1.21}, "agreement": "The 5 functionals agree on the sign. They span 0.25 eV, or 21% of r²SCAN+rVV10's value.", "lower_product_from_another_start": {"about": "So in r²SCAN+rVV10 the whole adsorbate is at best metastable. The barrier to this wasn't calculated and may be high, and other products may lie lower.", "binding": "It is split into C3H9Si (bonded to the surface's O) and Cl (bonded to the surface's Zn). Within the adsorbate 1 Si–Cl bond opened.", "energy_from_the_same_zero_eV": {"r²SCAN+rVV10": -2.76, "rev-vdW-DF2": -2.4, "RPBE-D3": -2.27, "HSE06-D3": -2.87, "ωB97M-V": -2.83}}, "log10_of_the_desorption_rate_per_s": {"about": "Only an estimate, which takes the binding energy for the barrier. Its prefactor of 1e16 per second is assumed, and could be off by two or three powers of ten. Each 0.1 eV of error in the energy is about another, and r²SCAN+rVV10 mostly binds too strongly, so the true rate is probably higher, and may lie outside the range. A reaction may come first.", "150 °C": {"r²SCAN+rVV10": 2, "range_over_the_functionals": [1, 4]}, "300 °C": {"r²SCAN+rVV10": 6, "range_over_the_functionals": [5, 7]}}, "in_r²SCAN+rVV10": {"geometry": {"about": "A bond here is a distance within 0.4 Å of the sum of two covalent radii, or 0.3 Å with H.", "binding": "Its Cl is bonded to 1 Zn of the surface.", "bonds_to_the_surface": {"adsorbate Cl (which had bonds to 1 Si) to surface Zn (which had bonds to 3 O)": {"ang": [2.39], "bond_index_ICOBI": [0.18]}}, "height_of_its_lowest_Cl_over_the_outermost_O_ang": 0.59, "its_most_changed_bonds_free_and_adsorbed_ang": {"Si–Cl": [[2.081, 2.172]], "Si–C": [[1.859, 1.849], [1.859, 1.85], [1.859, 1.853]]}, "largest_move_in_the_slab_but_for_H_ang": {"Zn": 0.23}, "shortest_distance_to_its_periodic_images_ang": 6.48}, "parts_of_the_energy_eV": {"straining_the_slab": 0.13, "straining_the_adsorbate": 0.13, "between_its_periodic_images_without_the_slab": 0.0, "joining_the_two_in_those_shapes": -1.45}, "rVV10's_term_within_the_whole_eV": -0.37, "bader_charges_e": {"net_on_the_adsorbate's_atoms": 0.1, "at_its_closest_bonds_before_and_after": {"adsorbate Cl (which had bonds to 1 Si)": [-0.81, -0.74], "surface Zn (which had bonds to 3 O)": [1.28, 1.29]}}, "dipole_of_the_free_adsorbate_debye": 2.26, "shift_of_the_vacuum_level_on_adsorption_eV": -1.11, "other_relaxed_structures": [{"binding": "Its Cl is near enough to the surface's In for a long or partial bond.", "closest_bonds": ["adsorbate Cl (which had bonds to 1 Si) to surface In (which had bonds to 4 O), 2.87 Å"], "energy_from_the_same_zero_eV": -1.06}], "structure": {"about": "In Å, from the slab's nearest atom, with z along the outward normal.", "cell_ang": [[10.829, 0.0, 0.0], [0.318, 10.751, 0.0], [0.0, 0.0, 32.0]], "adsorbate": ["Si -1.10 0.66 3.34", "C -2.71 -0.18 2.97", "H -3.47 0.16 3.68", "H -3.05 0.11 1.97", "H -2.63 -1.27 3.02", "C -1.00 2.38 2.68", "H -1.42 3.07 3.42", "H 0.02 2.70 2.46", "H -1.62 2.46 1.78", "C -0.56 0.50 5.10", "H 0.43 0.93 5.25", "H -1.26 1.02 5.75", "H -0.52 -0.55 5.42", "Cl 0.42 -0.49 2.30"], "nearest_atoms_of_the_slab": ["Zn 0.00 0.00 0.00", "O -1.99 -3.02 1.35", "O 2.25 3.73 1.72", "O -2.51 2.79 -0.69", "O -1.89 -0.22 -0.40", "Ga -0.77 3.29 -0.64", "O 0.32 1.84 -0.30", "Ga -2.33 -1.97 -0.11", "O -0.20 4.85 0.19", "O 1.32 -1.27 -0.79", "Ga 1.70 4.94 0.52", "Zn 2.27 -2.80 0.17", "O -5.15 3.19 0.80", "Ga -4.36 3.17 -0.79", "O 1.07 -4.01 0.86"]}}, "orbital_levels_from_the_vacuum_eV": {"about": "A thin slab's edges differ from a thick crystal's, and may be those of either face. An empty level within 1.2 eV of the vacuum is left out.", "r²SCAN+rVV10": {"clean_slab_over_the_whole_zone": {"highest_filled": -7.22, "lowest_empty": -5.28}, "free_adsorbate": {"highest_filled": -7.3}, "with_the_adsorbate_on_the_mesh": {"highest_filled": -6.23, "lowest_empty": -4.15, "shares_of_those_on_the_adsorbate": [0.0, 0.01]}}, "HSE06": {"clean_slab_over_the_whole_zone": {"highest_filled": -8.01, "lowest_empty": -4.99}, "free_adsorbate": {"highest_filled": -7.95}, "with_the_adsorbate_on_the_mesh": {"highest_filled": -7.06, "lowest_empty": -3.87, "shares_of_those_on_the_adsorbate": [0.0, 0.01]}}}, "runs_below": "They are those on the slab with its adsorbate, and any that ran out of memory. The references' had like inputs, and are left out with their warnings. The first steps were stopped after six on purpose, which the DFT code can call a failure.", "run_times": ["relaxations with a learned potential, and not DFT (107 atoms): 47 s on one shared H100.", "search for poses with the learned potential PET-MAD-S 1.6.0 and D3 (107 atoms): 1,374 s on 16 vCPUs (AMD EPYC).", "r²SCAN+rVV10 first steps from several poses in the DFT code, 4 runs (107 atoms): 192 to 425 s each on 8 vCPUs (AMD EPYC).", "r²SCAN+rVV10 relaxation, 7 runs (107 atoms): 48 to 374 s each on 8 vCPUs (AMD EPYC).", "r²SCAN+rVV10 single point, 4 runs (107 atoms): 155 to 250 s each on 8 vCPUs (AMD EPYC).", "rev-vdW-DF2 and RPBE single points, 2 runs (107 atoms): 56 to 61 s each on 8 vCPUs (AMD EPYC).", "HSE06 single point, 2 runs (107 atoms): 14 s each on one H200.", "ωB97M-V single point, 2 runs (107 atoms): 22 to 27 s each on one H200."]}